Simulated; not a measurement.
{"formula": "RbTlS4", "space_group": "P1", "property": "band gap", "method": {"name": "HSE06, without phonons or spin–orbit coupling, but for the values that name the coupling", "program": "dft", "known_error": "In our tests on 56 compounds of Tl, Pb or Bi, HSE06 without spin–orbit coupling missed the measured gap by 0.5 eV on average, and was usually too wide."}, "notes": ["HSE06's band edges were sought on its k-mesh, at points where the ground state's bands lie at or near their edges, and where its own levels pointed to a narrower gap. So a place that symmetry doesn't fix is usually taken from those bands, and is only rough.", "The change that spin–orbit coupling makes to the gap is from HSE06 made self-consistent with it.", "In our tests on 16 gaps under 4 eV, HSE06 with the coupling was 0.2 eV narrower than measured on average, and it can be 1 eV narrower in an ionic crystal.", "Coordinates of k are in the reciprocal axes of the conventional cell."], "values": {"band_gap_eV": 2.47, "gap_type": "indirect", "valence_top_at": "near k = (−0.35, 0.42, 0.13)", "conduction_bottom_at": "near k = (0.3, 0.02, 0.39)", "least_direct_gap_eV": 2.6, "least_direct_gap_at": "zone-boundary point k = (0.5, 0.5, 0)", "band_gap_with_spin_orbit_eV": 2.26, "least_direct_gap_with_spin_orbit_eV": 2.5}, "structure": {"cell": {"a": 5.078, "b": 5.203, "c": 6.648, "alpha": 84.3, "beta": 82.47, "gamma": 79.26}, "sites": [["Rb", "1a", 0, 0, 0], ["Tl", "1a", 0.1638, 0.3723, 0.426], ["S", "1a", 0.4666, 0.7496, 0.6213], ["S", "1a", 0.4981, 0.4451, 0.8491], ["S", "1a", 0.5657, 0.5825, 0.1158], ["S", "1a", 0.8315, 0.8651, 0.5332]], "relaxed_in": "r²SCAN+rVV10", "starting_structure": "a calculated one from the Alexandria database"}, "ground_state": {"method": "r²SCAN+rVV10", "program": "dft", "energy_above_hull_meV_per_atom": 33, "band_gap_eV": 1.85, "band_gap_with_spin_orbit_eV": 1.67, "magnetic_order": "none"}, "run_times": {"this_property": ["HSE06 single point with band energies (6 atoms, 60 k-points, bands at 11 k-points): 22 s on 16 vCPUs (Intel Xeon).", "HSE06 single point with band energies (6 atoms, 24 k-points, bands at 4 k-points): 22 s on 16 vCPUs (Intel Xeon).", "HSE06+SOC single point with band energies (6 atoms, 24 k-points, bands at 4 k-points): 25 s on 16 vCPUs (AMD EPYC).", "Together these used 18 vCPU-minutes."]}}